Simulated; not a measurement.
{"formula": "NbV6Sn6", "space_group": "P6/mmm", "property": "magnetic ordering temperature, exchange couplings and magnons", "method": {"name": "r²SCAN linear response, with a classical Monte Carlo", "program": "The DFT code and UppASD 6.0.2"}, "notes": ["The spins are turned slightly, with all the electrons free to relax, and the energy is mapped on E = −Σ J e·e over pairs of unit vectors, so a positive J favours parallel spins.", "The model leaves out anisotropy, which can hold a collinear order against a small gain.", "The Curie–Weiss temperature is much rougher than an ordering temperature, and can have the wrong sign where couplings compete.", "A coupling's neighbours are the number of such pairs that an atom of its first site has, on average.", "The values leave out spin–orbit coupling.", "The remaining notes are on the crystal's structure and ground state.", "r²SCAN puts grey tin, the reference for Sn, about 0.1 eV per atom too far below white tin, the metal (against the real difference in Mehl et al., arXiv:2010.07168). So a metal's formation energy can be about 0.1 eV too high for each Sn atom, as our fit to measured intermetallics also finds, with a wide scatter. That changes its energy above the hull only where elemental Sn is a competing phase.", "r²SCAN can give a metal moments that are too large, or that the real one lacks, and can choose the wrong order."], "caution": "Some of these results are doubtful; see the notes after them.", "values": {"curie_temperature_K": null, "mean_field_temperature_K": null, "curie_weiss_temperature_K": -595, "model_keeps_the_order": false, "magnon_bandwidth_meV": null, "mean_spins_with_what_they_induce_μB": {"V": 0.82}, "chief_couplings": [{"pair": "V–V", "distance_Å": 2.71, "neighbours": 4, "spins": "67% opposed", "J_meV": -48.2}, {"pair": "V–V", "distance_Å": 4.59, "neighbours": 1, "spins": "parallel", "J_meV": 7.8}, {"pair": "V–V", "distance_Å": 4.67, "neighbours": 0.667, "spins": "parallel", "J_meV": 34.7}, {"pair": "V–V", "distance_Å": 4.67, "neighbours": 0.333, "spins": "parallel", "J_meV": 23.3}, {"pair": "V–V", "distance_Å": 4.69, "neighbours": 2.67, "spins": "opposed", "J_meV": -2.5}, {"pair": "V–V", "distance_Å": 4.69, "neighbours": 1.33, "spins": "parallel", "J_meV": -0.1}, {"pair": "V–V", "distance_Å": 5.4, "neighbours": 2.67, "spins": "opposed", "J_meV": -2.2}, {"pair": "V–V", "distance_Å": 5.4, "neighbours": 1.33, "spins": "parallel", "J_meV": 1.0}, {"pair": "V–V", "distance_Å": 5.42, "neighbours": 0.667, "spins": "parallel", "J_meV": -8.9}, {"pair": "V–V", "distance_Å": 5.42, "neighbours": 1.33, "spins": "parallel", "J_meV": -6.3}, {"pair": "V–V", "distance_Å": 5.42, "neighbours": 4, "spins": "parallel", "J_meV": 4.1}, {"pair": "V–V", "distance_Å": 7.1, "neighbours": 6, "spins": "parallel", "J_meV": {"from": -0.1, "to": 2.8}}]}, "structure": {"cell": {"a": 5.416, "c": 9.266}, "sites": [["Nb", "1a", 0, 0, 0], ["V", "6i", 0.5, 0, 0.2479], ["Sn", "2c", "1/3", "2/3", 0], ["Sn", "2d", "1/3", "2/3", 0.5], ["Sn", "2e", 0, 0, 0.3077]], "relaxed_in": "r²SCAN", "starting_structure": "a guess, made by putting other elements into another crystal's structure, and relaxing or resizing it with learned potentials"}, "ground_state": {"method": "r²SCAN", "program": "dft", "energy_above_hull_meV_per_atom": 14, "magnetic_order": "ferrimagnetic"}, "notes_on_the_results": {"notes": ["In this calculation it is a metal.", "All of one atom's couplings add up to: V +143 meV. In such a sum each counts as positive where it favours this order. The model fades them out between 12 and 24 Å, and each sum is of the faded ones, though the chief couplings are given whole. Pairs that the crystal's symmetry relates have different couplings in this order, which no Heisenberg model on a rigid lattice would give. One cause may be that the order strains the cell, so that the pairs' lengths differ from those listed by up to 0.02 Å. The couplings are therefore averaged, and then add up to: V +111 meV. In the model, parallel spins lie 134 meV per spin above this order, with the structure held.", "Cooled in UppASD, the model ends in a spiral or canted state, 22 meV per spin below this order. That gain is 28.1% of the cooled state's energy. In that state the V–V pairs at 2.71 Å that are parallel in this order have a mean cosine of −0.50, and the V–V pairs at 2.71 Å that are opposed in this order have a mean cosine of −0.50. That is for the averaged couplings. With those that were calculated, a small turn lowers this order's energy markedly, so a canted state or another order may lie lower.", "In a classical Monte Carlo (UppASD) the cooled state orders at 204 K, against 598 K in mean field. Since that state isn't the collinear order that was calculated, neither of its temperatures is given as a value. Couplings from small turns may not hold so far from the calculated order, so they suggest only that turning some spins would lower it. Moments this small change their size as they turn, which the model leaves out, so the temperatures may be wrong by a factor of two or more. In a ferrimagnet the Curie–Weiss temperature describes only the susceptibility far above the transition, and says little about the transition itself.", "The response is on a k-mesh of 500 points, with a smearing of 0.1 eV.", "A metal's distant couplings converge slowly. In our test on 142 metals of up to 16 atoms, by the force theorem, a k-mesh 1.5 times as fine, with the couplings faded out by 36 Å, changed the mean-field temperature by a median 1%. It changed those stiffnesses and magnon speeds that we would give as values by a median 3%, and one in ten by over 14%, and it reversed the order's stability against small turns in 9 of the metals.", "The remaining notes are on the crystal's structure and ground state.", "In its magnetic order, a distortion strains the crystal by up to 0.3%, which is averaged out in the structure that is given."]}, "run_times": {"this_property": ["r²SCAN single point (13 atoms, 75 k-points, spin-polarised, light settings): 19 s on 4 vCPUs (AMD EPYC).", "r²SCAN single point with exchange couplings (13 atoms, 500 k-points, spin-polarised): 17 min on 16 vCPUs (Intel Xeon).", "UppASD, classical Heisenberg Monte Carlo temperature scan with the model's ground state (6 spins and 4,506 couplings per cell, supercells of some thousands of spins): 6.2 min on 4 vCPUs (AMD EPYC).", "Together these used 5.1 vCPU-hours."]}}